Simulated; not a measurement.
{"formula": "TiZn5", "space_group": "Immm", "property": "altermagnetism and spin splitting", "method": {"name": "r²SCAN", "program": "dft", "known_error": "Its classing of a given order agreed with a second analysis for all 137 antiferromagnets in our tests, so it is as sure as the calculated order and structure."}, "notes": ["The remaining notes are on the crystal's structure and ground state.", "r²SCAN can give a metal moments that are too large, or that the real one lacks, and can choose the wrong order."], "caution": "The crystal's structure or ground state is in some doubt; see the notes after the results.", "values": {"is_altermagnet": false, "largest_spin_moment_within_a_sphere_μB": 0.87}, "structure": {"cell": {"a": 4.147, "b": 5.567, "c": 7.724}, "sites": [["Ti", "2a", 0, 0, 0], ["Zn", "2d", 0.5, 0, 0.5], ["Zn", "8l", 0, 0.2497, 0.3361]], "relaxed_in": "r²SCAN", "starting_structure": "a calculated one from the Alexandria database"}, "ground_state": {"method": "r²SCAN", "program": "dft", "energy_above_hull_meV_per_atom": 61, "magnetic_order": "antiferromagnetic", "kind_of_order_is_decided_in_this_method": false}, "notes_on_the_results": {"notes": ["In the calculated order, spins are opposed in all of the Ti–Ti pairs at 4.15 Å and in half at 5.19 Å. The real crystal's pattern can be another.", "It isn't an altermagnet, since a translation takes one spin's atoms to the other's, which makes the two spins' bands the same at every k-point. None of the orders that were searched is one.", "The remaining notes are on the crystal's structure and ground state.", "Another structure of this formula, one from Alexandria in space group Cmmm, lies 44 meV per atom below the crystal.", "The magnetic order is undecided, since the lowest states are too close to rank with confidence."]}}